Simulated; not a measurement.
{"formula": "InAlN2", "space_group": "I-42d", "property": "point defect", "of": {"defect": "N on In's site"}, "method": {"name": "HSE06 supercell at one k-point, with the atoms held where r²SCAN left them after a search in PBEsol, and corrected for its size", "program": "VASP 6.6.1, with our DFT code for the band gap and the permittivities, and pydefect 0.10.1 for the correction", "known_error": "This sort of defect wasn't checked systematically, but donors' levels deeper than 0.1 eV were 0.3 eV from measured ones on average, and anion vacancies' 0.5 eV."}, "notes": ["Charges from +2 to −2 were calculated, in a supercell of 80 atoms whose images lie 10.3 Å apart. There, at one mean-value k-point, away from Γ, VASP relaxed 17 defect structures with PBEsol, and then, with r²SCAN, the best at each charge that the defect held. A relaxation stops, often at its first step in the second functional, once it is predicted to gain under 4 meV more in the first or 8 meV in the second, and that gain is counted. One that runs out of steps may have up to 50 meV left. The size correction (after Kumagai and Oba) uses a static permittivity of 10.1 to 10.4 by axis.", "Only the nearest neighbours are listed, so longer bonds may be left out.", "The remaining notes are on the crystal's structure and ground state.", "The gap in r²SCAN is typically 20 to 30% too narrow, by our tests."], "caution": "Some of these results are doubtful; see the notes after them.", "structure": {"cell": {"a": 4.707, "c": 9.184}, "sites": [["In", "4a", 0, 0, 0], ["Al", "4b", 0, 0, 0.5], ["N", "8d", 0.2985, 0.25, 0.125]], "relaxed_in": "r²SCAN", "starting_structure": "a calculated one from the Alexandria database"}, "values": {"host_band_gap_eV": 2.54, "stable_charges": null, "transition_levels": [{"charges": "+2/+1", "above_valence_band_eV": 0.53, "below_conduction_band_eV": 2.01}, {"charges": "+1/0", "above_valence_band_eV": 1.29, "below_conduction_band_eV": 1.24}, {"charges": "0/-1", "above_valence_band_eV": 2.2, "below_conduction_band_eV": 0.34}]}, "ground_state": {"method": "r²SCAN", "program": "our DFT code", "energy_above_hull_meV_per_atom": 35, "magnetic_order": "none"}, "notes_on_the_results": {"notes": ["VASP then ran HSE06 on four of the defect's structures and on the perfect cell, with the atoms held. Those are the states that were stable in r²SCAN or might become so, and the hybrid hasn't tested any other charge. The valence-band top is the perfect cell's highest level, moved by r²SCAN's step from its k-point to the true top, and the gap of 2.5 eV is HSE06's by our DFT code.", "The study in r²SCAN has these doubts. A separate search, for the crystal's doping limits, found this defect lower, with a formation energy at the valence-band top of 4.31 eV at a charge of +3. So which charges are stable isn't settled, nor is any level or energy that this undercuts. The hybrid ran only on its structures, so a level beside a charge of +3 isn't settled here either.", "As the Fermi level rises through the gap, the defect's charge seems to go from +2 to +1, then 0, then −1. (+2/+1) lies 0.53 eV above the valence-band top and 2.01 eV below the conduction-band bottom. (+1/0) lies 1.29 eV above the valence-band top and 1.24 eV below the conduction-band bottom. (0/−1) lies 2.20 eV above the valence-band top and 0.34 eV below the conduction-band bottom.", "Counting from the valence-band top, the study from r²SCAN's energies, in the same gap, has (+2/+1) at 0.79 eV; (+1/0) at 1.54 eV; (0/−1) at 2.24 eV.", "At a charge of +2, it has 2 N at 1.28 to 1.31 Å, where In had 4 N at 2.16 Å (of which 2 N are now 2.59 to 2.74 Å away), and lies 0.6 Å off the site. At a charge of +1, with one unpaired electron and 77% of the atoms' spin on two N, it has 2 N at 1.36 to 1.39 Å, where In had 4 N at 2.16 Å (of which 2 N are now 2.61 to 2.66 Å away), and lies 0.5 Å off the site. At a charge of 0, it has 2 N at 1.36 Å, where In had 4 N at 2.16 Å (of which 2 N are now 2.77 to 3.33 Å away), and lies 1.1 Å off the site. At a charge of −1, with one unpaired electron and 71% of the atoms' spin on one N, it has 2 N at 1.45 Å, where In had 4 N at 2.16 Å (of which 2 N are now 2.79 to 3.27 Å away), and lies 1.1 Å off the site.", "At a charge of +2, HSE06 leaves a force of 1.8 eV/Å, net of any in the perfect cell, on an atom, so that state might gain up to some tenths of an eV by relaxing.", "HSE06 often makes so wide a gap too narrow, by a few tenths of an eV or, in the widest, by over 2 eV, so levels may lie further from one edge or both than is given, and one just inside the true gap may be missed.", "The remaining notes are on the crystal's structure and ground state.", "Another structure of this formula, one from the Materials Project in space group Pna2_1, lies 22 meV per atom below the crystal."]}, "run_times": {"this_property": ["Our DFT code, r²SCAN single point (8 atoms, 5×5×5 k-mesh): 5 s on 4 vCPUs (AMD EPYC).", "Our DFT code, HSE06 single point (8 atoms, 5×5×5 k-mesh): 16 s on 16 vCPUs (AMD EPYC).", "Our DFT code, r²SCAN single point with band energies (8 atoms, 6×6×6 k-mesh, bands at 4 k-points): 7 s on 4 vCPUs (AMD EPYC).", "Our DFT code, r²SCAN DFPT Γ-point phonons, permittivity and Born charges with their ground state (8 atoms, 128 k-points, further k-points of its own for the field's response): 21 s on 16 vCPUs (AMD EPYC).", "pydefect, finite-size charge corrections, 19 runs: 2 to 3 s each on 4 vCPUs, summing to 39 s.", "Its runs, timed or not, include those on the perfect crystal, and the semilocal search for the defect's structures."]}}